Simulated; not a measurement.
{"formula": "InAs2Se6", "space_group": "C2/c", "property": "vacancy", "of": {"defect": "Se vacancy", "charge": 0}, "method": {"name": "r²SCAN+rVV10 supercell, relaxed in a fixed cell", "program": "dft", "known_error": "In 25 pure metals the vacancy's energy was 0.3 eV from the measured one on average and up to 1.1 eV off; no alloy or metallic compound was checked, and of magnetic compounds only two oxides, whose O vacancies were 0.3 and 0.9 eV too high."}, "notes": ["An element's sites are numbered in the order in which the structure lists them."], "caution": "The crystal's structure or ground state is in some doubt; see the notes after the results.", "structure": {"cell": {"a": 13.681, "b": 12.244, "c": 7.869, "beta": 123.3}, "sites": [["In", "4e", 0, 0.1503, 0.25], ["As", "8f", 0.1968, 0.4039, 0.4884], ["Se", "8f", 0.0636, 0.4476, 0.9856], ["Se", "8f", 0.1388, 0.2501, 0.5955], ["Se", "8f", 0.1415, 0.0445, 0.1855]], "relaxed_in": "r²SCAN+rVV10", "starting_structure": "a calculated one from the Alexandria database"}, "values": {"formation_energy_with_its_atom_put_in_its_element_eV": null, "element_as": null, "change_of_net_moment_muB": null}, "ground_state": {"method": "r²SCAN+rVV10", "program": "dft", "energy_above_hull_meV_per_atom": 109, "magnetic_order": "none"}, "notes_on_the_results": {"notes": ["Its energy isn't settled. Of the 54 atoms over 5.1 Å away, it moves 42 by more than the 0.5 Å that is allowed. The largest such move is In's 2.22 Å, so the supercell may be too small for it, or the crystal unstable. The crystal itself has a lower form, into which the defect lets it relax. With the atom put back, the supercell of 72 atoms relaxes to 21 meV per atom under the crystal, or 1.48 eV in all. There In has moved furthest, by 2.21 Å, and to within 0.1 Å the space group is P1. In a supercell of 72 atoms that repeats every 13.7 Å, the calculation gave 0.40 eV for the vacancy on Se1, against trigonal Se (space group P3_121). The vacancy is set against the supercell relaxed without it, which lies 1.48 eV under the undistorted crystal. A lone vacancy's energy in this crystal may be very different, so nothing here counts as a value. A learned potential (PET-OMat) finds the crystal itself ready to distort, as DFT does, so DFT started from the undistorted crystal. Other minima weren't looked for, and one may be lower.", "The remaining notes are on the crystal's structure and ground state.", "The crystal's relaxation moved far from the starting structure.", "The ground state's bands, in r²SCAN+rVV10, touch or overlap only slightly, and that functional can close a real gap."]}, "run_times": {"this_property": ["The learned potential PET-OMat, relaxations of a supercell with a vacancy (71 atoms, 3 defect positions): 2.4 min on 16 vCPUs (AMD EPYC).", "r²SCAN+rVV10 relaxation in a fixed cell, 4 runs (4 k-points): from 2.1 min (72 atoms, 18 steps) to 9.3 min (71 atoms, 40 steps) on 16 vCPUs (AMD EPYC), summing to 20 min.", "r²SCAN+rVV10 single point, 6 runs: from 50 s (71 atoms, 4 k-points, spin-polarised) to 6.1 min (71 atoms, 3×3×3 k-mesh) on 16 vCPUs, summing to 15 min.", "r²SCAN+rVV10 single point, 2 runs (71 atoms, 4 k-points, spin-polarised): 5 s each on one H100 GPU.", "r²SCAN+rVV10 single point, 3 runs: from 32 s (18 atoms, 16 k-points) to 6.9 min (71 atoms, 4 k-points, spin-polarised) on 4 vCPUs (Intel Xeon), summing to 8.7 min.", "Together these used 10 vCPU-hours and 10 s of an H100.", "Its runs, timed or not, include those on the perfect crystal, but not any shared ones behind its element's energy."]}}